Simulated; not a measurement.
{"formula": "GaOF", "space_group": "Fddd", "property": "relaxed structure and formation energy", "method": {"name": "r²SCAN", "program": "dft", "known_error": "On oxides and halides in our tests, it missed measured formation enthalpies by 0.07 eV per atom and volumes by 1% on average. Its competing phases and elements may have used any of our builds. Put on one zero, their energies agreed within 0.13 meV per atom in nine of ten, but about one magnetic run in fifty ended in another state."}, "notes": ["A learned potential took the relaxation's first steps, and DFT finished it. No distortion of lower symmetry was looked for, except any that an order of spins or orbitals brings, so the crystal may be unstable against one.", "The hull is built from a list of measured and predicted phases of these elements, in the same method. Most of those were relaxed by a learned potential and then loosely by DFT, which in a few left the potential's cell as it was.", "The formation energy is relative to α-Ga, O₂ molecules and F₂ molecules.", "The gap in r²SCAN is typically 20 to 30% too narrow, by our tests."], "values": {"formation_energy_eV_per_atom": -2.363, "energy_above_hull_meV_per_atom": 86, "cohesive_energy_eV_per_atom": 4.55, "band_gap_eV": 3.23, "gap_is_direct": true, "least_direct_gap_eV": 3.23, "density_g_per_cm3": 5.93, "volume_Å3_per_atom": 9.77, "magnetic_order": "none", "dimensions_of_bonding": 3, "is_polar": false, "nearest_neighbours_Å": {"Ga–F": 1.94, "Ga–O": 2.0}, "neighbours": {"Ga": "2 F at 1.94 Å and 4 O at 2.00 Å", "O": "4 Ga at 2.00 Å", "F": "2 Ga at 1.94 Å (180° apart)"}, "shortest_distances_of_other_pairs_Å": {"Ga–Ga": 3.04}, "lowest_mixture_of_other_formulas": [{"formula": "Ga2O3", "space_group": "C2/m", "share_of_atoms": 0.556, "formation_energy_eV_per_atom": -2.087, "structure_is_from": "the Materials Project"}, {"formula": "GaF3", "space_group": "R-3c", "share_of_atoms": 0.444, "formation_energy_eV_per_atom": -2.903, "structure_is_from": "the Materials Project"}], "energy_above_that_mixture_meV_per_atom": 86}, "structure": {"origin_choice": 2, "cell": {"a": 6.645, "b": 7.547, "c": 9.348}, "sites": [["Ga", "16f", 0.125, 0.4234, 0.125], ["O", "16g", 0.125, 0.125, 0.4869], ["F", "16c", 0, 0, 0]], "relaxed_in": "r²SCAN", "before_relaxation": {"source": "a calculated one from the Open Quantum Materials Database", "space_group": "Fddd", "origin_choice": 2, "cell": {"a": 6.587, "b": 7.641, "c": 9.373}, "sites": [["Ga", "16f", 0.125, 0.4242, 0.125], ["O", "16g", 0.125, 0.125, 0.4873], ["F", "16c", 0, 0, 0]]}}, "notes_on_the_results": {"notes": ["Through its 4 O and 2 F, Ga shares edges with 3 Ga, and corners with 8 Ga (Ga–O/F–Ga 117 to 180°).", "Another structure of this formula, one from OQMD in space group P4_12_12, lies 72 meV per atom below the crystal. That structure has a formation energy of −2.436 eV per atom and 11.1 Å³ per atom, and is listed with 12 atoms in its primitive cell. On its own mesh of k-points, that structure's gap is 3.8 eV in r²SCAN.", "The relaxed crystal is itself among the listed phases, one built by analogy with a form of InOF.", "No moments survive from a start with parallel spins.", "The band gap is direct, at Γ."]}, "run_times": {"relaxation_and_ground_state": ["The learned potential PET-MAD, first guess at the structure, which DFT may not use (12 atoms): 11 s on 4 vCPUs (AMD EPYC).", "r²SCAN single point, 2 runs (12 atoms): 20 s (72 k-points, spin-polarised) and 22 s (300 k-points) on 4 vCPUs (Intel Xeon).", "r²SCAN relaxation (12 atoms, 72 k-points, 5 steps): 10 s on 4 vCPUs (Intel Xeon).", "r²SCAN single point with band energies, 2 runs (12 atoms, 72 k-points): 5 s (bands at 5 k-points) and 11 s (bands at 95 k-points) on 4 vCPUs (Intel Xeon).", "Together these used 5.3 vCPU-minutes."]}}